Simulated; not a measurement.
{"formula": "C24H30CdN4O10S2", "space_group": "C2", "property": "relaxed structure and formation energy", "method": {"name": "r²SCAN+rVV10", "program": "dft", "known_error": "On molecular and organic crystals with hydrogen in our tests, none with a Hubbard U, it put 14 formation energies 0.1 eV per atom below their measured enthalpies, and made volumes 5% too small, on average. Its competing phases and elements may have used any of our builds. Put on one zero, their energies agreed within 0.13 meV per atom in nine of ten, but about one magnetic run in fifty ended in another state."}, "notes": ["The hull is built from a list of measured and predicted phases of these elements, in the same method. Most of those were relaxed by a learned potential and then loosely by DFT, which in a few left the potential's cell as it was.", "The formation energy leaves out zero-point energy, which matters with so much hydrogen, and in our tests those of compounds rich in N–H bonds lay 0.06 to 0.19 eV per atom below their measured enthalpies.", "An organic compound can lie far above the hull and still keep, since its bonds change only over high barriers.", "The groups are judged by their atoms' distances, and leave out bonds to metals.", "A label such as N1 counts that element's sites, in the structure's order.", "The formation energy is relative to N₂ molecules, H₂ molecules, hcp Cd, graphite, O₂ molecules and orthorhombic S₈.", "Our list of phases has no other structure of this formula, so none was compared.", "The gap in r²SCAN+rVV10 is typically 20 to 30% too narrow, by our tests."], "structure": {"cell": {"a": 17.887, "b": 5.261, "c": 16.638, "beta": 122.02}, "sites": [["N", "4c", 0.0606, -0.0006, 0.8832], ["N", "4c", 0.2417, 0.6975, 0.8051], ["H", "4c", -0.0229, 0.8817, 0.5741], ["H", "4c", 0.0209, 0.9647, 0.9088], ["H", "4c", -0.0128, 0.2012, 0.3952], ["H", "4c", 0.0493, 0.4668, 0.3271], ["H", "4c", 0.0759, 0.8528, 0.8556], ["H", "4c", 0.079, 1.1264, 0.5078], ["H", "4c", 0.0957, 0.4555, 0.7786], ["H", "4c", 0.1182, 0.1306, 0.7772], ["H", "4c", 0.1527, 0.5302, 0.2733], ["H", "4c", 0.1778, 0.7671, 0.4598], ["H", "4c", 0.2163, 0.333, 0.5912], ["H", "4c", 0.2346, 0.487, 0.9434], ["H", "4c", 0.2077, 0.3231, 0.1562], ["H", "4c", 0.2415, 0.669, 0.0702], ["H", "4c", 0.2643, 0.8143, 0.2289], ["Cd", "2a", 0, 0.4132, 0], ["C", "4c", 0.045, 0.0786, 0.4324], ["C", "4c", 0.0787, 0.2388, 0.874], ["C", "4c", 0.0996, 0.3253, 0.3437], ["C", "4c", 0.1057, 0.112, 0.397], ["C", "4c", 0.1261, 0.2888, 0.8236], ["C", "4c", 0.1368, 0.8783, 0.113], ["C", "4c", 0.158, 0.3632, 0.3141], ["C", "4c", 0.172, 0.9344, 0.4189], ["C", "4c", 0.2244, 0.3419, 0.8914], ["C", "4c", 0.2247, 0.1861, 0.339], ["C", "4c", 0.2353, 0.9325, 0.1653], ["C", "4c", 0.2317, 0.9694, 0.3905], ["O", "4c", 0.059, 0.4219, 0.9075], ["O", "4c", 0.0828, 0.0572, 0.0883], ["O", "4c", 0.1179, 0.6441, 0.1009], ["O", "4c", 0.1245, 0.5744, 0.6413], ["O", "4c", 0.179, 1.0201, 0.6787], ["S", "4c", 0.1962, 0.7509, 0.6906]], "relaxed_in": "r²SCAN+rVV10", "before_relaxation": {"source": "a measured one from the Crystallography Open Database", "space_group": "C2", "cell": {"a": 17.755, "b": 5.29, "c": 17.178, "beta": 120.34}, "sites": [["N", "4c", 0.0617, 0, 0.8835], ["N", "4c", 0.2452, 0.684, 0.8067], ["H", "4c", 0.0031, 0.94, 0.6042], ["H", "4c", 0.0206, 0.919, 0.902], ["H", "4c", 0.0298, 0.224, 0.4463], ["H", "4c", 0.0521, 0.411, 0.3349], ["H", "4c", 0.0689, 0.906, 0.8555], ["H", "4c", 0.0846, 0.91, 0.485], ["H", "4c", 0.1033, 0.477, 0.793], ["H", "4c", 0.1079, 0.177, 0.7672], ["H", "4c", 0.1459, 0.428, 0.266], ["H", "4c", 0.1908, 0.78, 0.4531], ["H", "4c", 0.2104, 0.403, 0.5862], ["H", "4c", 0.2329, 0.491, 0.9368], ["H", "4c", 0.2411, 0.336, 0.1456], ["H", "4c", 0.2448, 0.716, 0.0636], ["H", "4c", 0.247, 0.832, 0.2106], ["Cd", "2a", 0, 0.416, 0], ["C", "4c", 0.0494, 0.042, 0.434], ["C", "4c", 0.0805, 0.239, 0.8772], ["C", "4c", 0.1009, 0.29, 0.3437], ["C", "4c", 0.1106, 0.083, 0.3979], ["C", "4c", 0.1278, 0.297, 0.8282], ["C", "4c", 0.1337, 0.881, 0.1089], ["C", "4c", 0.1569, 0.333, 0.3129], ["C", "4c", 0.1787, 0.92, 0.419], ["C", "4c", 0.2249, 0.337, 0.8903], ["C", "4c", 0.2255, 0.168, 0.3365], ["C", "4c", 0.2325, 0.92, 0.1637], ["C", "4c", 0.2372, 0.959, 0.3895], ["O", "4c", 0.0617, 0.41, 0.9125], ["O", "4c", 0.083, 0.057, 0.0827], ["O", "4c", 0.1115, 0.647, 0.0956], ["O", "4c", 0.1273, 0.5629, 0.6538], ["O", "4c", 0.1831, 0.997, 0.6871], ["S", "4c", 0.1986, 0.736, 0.6984]]}}, "values": {"formation_energy_eV_per_atom": -0.368, "energy_above_hull_meV_per_atom": 188, "cohesive_energy_eV_per_atom": 4.74, "band_gap_eV": 4.3, "gap_is_direct": true, "least_direct_gap_eV": 4.3, "density_g_per_cm3": 1.78, "volume_Å3_per_atom": 9.35, "magnetic_order": "none", "covalent_groups_of_non_metals_per_formula_unit": {"C12H15N2O5S": 2}, "dimensions_of_bonding": 2, "is_polar": true, "nearest_neighbours_Å": {"N–H": 1.01, "H–C": 1.08, "C–O": 1.25, "C–C": 1.38, "O–S": 1.44, "Cd–O": 2.23}, "neighbours": {"N1": "2 H at 1.01 and 1.02 Å (118° apart) and 1 C at 1.33 Å", "N2": "1 H at 1.03 Å, 1 C at 1.46 Å and 1 S at 1.65 Å (C–N–S 115°)", "H1, H3, H4, H6, H7, H8, H9, H10, H11, H12, H14 and H15": "1 C at 1.08 to 1.09 Å", "H2": "1 N at 1.02 Å, facing 1 O at 1.94 Å (N–H···O 148°)", "H5": "1 N at 1.01 Å, facing 1 O at 2.50 Å (N–H···O 115°)", "H13": "1 N at 1.03 Å, facing 1 O at 2.17 Å (N–H···O 167°)", "Cd": "6 O (2 at 2.23, 2 at 2.28 and 2 at 2.36 Å) [CdO₆ octahedron, angles 75 to 114°]", "C1": "3 H at 1.09 Å and 1 C at 1.50 Å", "C2": "1 O at 1.25 Å, 1 N at 1.33 Å (O–C–N 122°) and 1 C at 1.50 Å", "C3, C7, C8 and C12": "1 H at 1.08 Å and 2 C at 1.38 to 1.40 Å (C–C–C 119 to 121°)", "C4": "3 C (2 at 1.40 and 1 at 1.50 Å)", "C5 and C9": "2 H at 1.09 Å (107 to 108° apart) and 2 C at 1.50 to 1.54 Å (C–C–C 110 to 113°)", "C6": "2 O at 1.25 and 1.27 Å (126° apart) and 1 C at 1.52 Å", "C10": "2 C at 1.39 Å (121° apart) and 1 S at 1.76 Å", "C11": "1 H at 1.09 Å, 1 N at 1.46 Å and 2 C at 1.52 and 1.54 Å", "O1, O2 and O3": "1 C at 1.25 to 1.27 Å and 1 Cd at 2.23 to 2.36 Å (C–O–Cd 129 to 157°)", "O4 and O5": "1 S at 1.44 Å", "S": "2 O at 1.44 Å (120° apart), 1 N at 1.65 Å and 1 C at 1.76 Å"}, "lowest_mixture_of_other_formulas": [{"formula": "C", "share_of_atoms": 0.324}, {"formula": "H2O", "space_group": "R-3", "share_of_atoms": 0.254, "formation_energy_eV_per_atom": -1.067, "structure_is_from": "the Materials Project"}, {"formula": "(NH4)2CO3·H2O", "space_group": "Pnma", "share_of_atoms": 0.239, "formation_energy_eV_per_atom": -0.855, "structure_is_from": "OQMD"}, {"formula": "(NH4)2S", "space_group": "Fm-3m", "share_of_atoms": 0.155, "formation_energy_eV_per_atom": -0.377, "structure_is_from": "OQMD"}, {"formula": "CdS", "space_group": "P6_3mc", "share_of_atoms": 0.028, "formation_energy_eV_per_atom": -0.786, "structure_is_from": "the Materials Project"}], "energy_above_that_mixture_meV_per_atom": 188}, "measured": ["The calculation began from the structure of COD 2004161 (Lusvardi et al., Acta Crystallographica C, 1995, doi:10.1107/S0108270195005385)."], "notes_on_the_results": {"notes": ["DFT reaches this structure both by itself and after a learned potential has taken the relaxation's first steps. No distortion of lower symmetry was looked for, except any that an order of spins or orbitals brings, so the crystal may be unstable against one.", "The strongest bonds, judged by their lengths, form layers, and the shortest contact between those is H–H at 2.35 Å. Between atoms other than H it is C–C at 3.39 Å.", "No moments survive from a start with parallel spins.", "The band gap is direct, at the zone-boundary point k = (0.5, 0.5, 0). Here k is in the reciprocal axes of the conventional cell."]}, "run_times": {"relaxation_and_ground_state": ["The learned potential PET-MAD, first guess at the structure, which DFT may not use (71 atoms): 62 s on 4 vCPUs (AMD EPYC).", "r²SCAN+rVV10 single point, 2 runs (71 atoms, 24 k-points, spin-polarised): 30 to 33 s each on 16 vCPUs (AMD EPYC).", "r²SCAN+rVV10 relaxation, 4 runs (71 atoms): from 19 s (24 k-points, 2 steps) to 2.0 min (24 k-points, 16 steps) on 16 vCPUs (AMD EPYC), summing to 4.0 min.", "r²SCAN+rVV10 single point with band energies, 3 runs (71 atoms, 24 k-points): from 26 s (bands at 15 k-points) to 61 s (bands at 62 k-points) on 16 vCPUs (AMD EPYC), summing to 2.3 min.", "Together these used 2.0 vCPU-hours."]}}